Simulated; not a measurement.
{"material": "amorphous Nd₀.₆Al₀.₄O₁.₅ on InAlAs₂", "family": "amorphous insulators on silicon, germanium and other cubic channels", "design": {"channel": "InAlAs2", "host": "Nd", "guest": "Al", "share": 0.4, "nitrogen": 0}, "what": "one periodic stack of amorphous Nd₀.₆Al₀.₄O₁.₅ and InAlAs₂(001), with two interfaces", "formula": "Al47In24Nd35As40O99", "method": "A stack is periodic, with two abrupt interfaces on InAlAs₂(001), and has no native oxide, interlayer, hydrogen or fixed charge. Both of the channel's faces end in Al and In. The insulator has just enough extra anions to take the electrons of the faces' cut bonds. The channel is an unstrained, ordered cell of eight atoms, and not a random alloy. The insulator was melted and quenched between the faces by the learned potential PET-MAD, with every mass set to 25 u, under restraints that keep the channel whole, its back bonds free of anions, the anions apart and the film unpolarised. Then r²SCAN relaxed it for up to about eight steps at one k-point, with the channel's inner planes held, and lined up the two sides by the potentials at their atoms. The insulator's edges are medians over 6 cells of the glass alone, which PET-MAD quenched and r²SCAN relaxed. They are from PBE0 with 1/ε∞ of exact exchange, in one snapshot of PET-MAD's zero-point and 300 K vibrations. The channel's edges are HSE06's at r²SCAN's lattice, with the valence edge raised as spin–orbit coupling raises r²SCAN's. The code is our DFT code, but for the channel's lattice and spin–orbit shift and the glass's ε∞, which are VASP's.", "check_against_measurements": {"summary": "This method failed its check, against internal photoemission from one group on 12 channels and photoemission from seven groups on silicon. Between channels, a change in the insulator's conduction edge over the channel's valence edge was 0.68 eV off (root mean square), where 0.5 was allowed and predicting no change gives 0.70. A change of insulator was 0.69 eV off for electrons, against 0.64, and 0.87 for holes, against 0.92. Without silica, both were about twice as far off as predicting no change. Against internal photoemission, the conduction edges of insulators other than silica lay 0.5 eV too low on silicon, on average, and 0.5 eV too high on germanium. Barriers for holes were 0.7 eV too high on average, and Al₂O₃'s and HfO₂'s on silicon 0.9 to 2.3 eV too high. Nine of the alloy channels weren't compared, SiGe among them. The channel's gap, which the barrier for electrons subtracts, is unchecked, as are the density, the permittivity and the bonds.", "properties": {}}, "known_limit": "Where our DFT code holds a lanthanide's 4f shell in the core, it uses pslibrary's PAW files with an added f projector. That projector was set by agreement with VASP, so a repeat in VASP isn't wholly independent.", "caveats": ["The potential feels no long-range field, and it sets where the ions near the interface end up, and so the interface's dipole. Melting eight pairs again in r²SCAN moved their mean barriers by up to 0.7 eV, and the standard errors leave that out.", "A stack has a gap if r²SCAN gives it over 0.3 eV at its one k-point. The others are averaged in, and the mean is unsound if they are the majority.", "The learned potential treated Nd as La. DFT has Nd with its 4f shell in the core, so the edges leave out any 4f levels.", "By our own rule, a cell is partly crystallised if its cations' strongest Bragg peak is over half a perfect crystal's. Glassy ones have 0.15 to 0.4 of it, and some lie between.", "The hybrid's gaps of these glasses can miss those of real films by about 2 eV either way. Silica's is 9.9 eV against a measured 8.9 (Afanas'ev and Stesmans, 2000)."], "this_stack": {"electron_barrier_ev": 1.757, "hole_barrier_ev": 2.708, "r2scan_gap_at_one_k_point_ev": 1.868}, "mean_of_all_stacks": {"electron_barrier_ev": 1.884, "hole_barrier_ev": 2.581, "percent_with_a_gap": 100.0}, "partly_crystallised": false, "strongest_bragg_peak_of_the_cations": 0.145, "mean_atom_of_the_channel_faces": {"bonds_to_insulator_anions": 2.188, "bonds_to_insulator_cations": 0.062, "bonds_along_the_face": 0.0, "share_with_under_four_bonds": 0.0}, "largest_force_left_ev_angstrom": 0.104, "quench_ps": 13.8, "structure_from_learned_potential": {"lattice_angstrom": [[11.771, 0.0, 0.0], [0.0, 11.771, 0.0], [0.0, 0.0, 34.249]], "sites_fractional": [["Al", 0.0264, 0.021, 0.4308], ["In", 0.2994, 0.2714, 0.4201], ["Al", 0.9993, 0.4933, 0.4337], ["In", 0.2954, 0.792, 0.431], ["Al", 0.513, 0.9905, 0.4438], ["In", 0.7195, 0.2338, 0.4263], ["Al", 0.5061, 0.4992, 0.4215], ["In", 0.7115, 0.7136, 0.4307], ["As", 0.1218, 0.3751, 0.3901], ["As", 0.41, 0.1181, 0.3836], ["As", 0.12, 0.8732, 0.3901], ["As", 0.3904, 0.6389, 0.3849], ["As", 0.6178, 0.3741, 0.3803], ["As", 0.888, 0.1287, 0.3899], ["As", 0.609, 0.8725, 0.3901], ["As", 0.8924, 0.634, 0.3902], ["Al", 0.0024, 0.2535, 0.3451], ["In", 0.2557, 0.0074, 0.3443], ["Al", 0.0014, 0.7522, 0.344], ["In", 0.2502, 0.5046, 0.3446], ["Al", 0.5006, 0.2501, 0.3403], ["In", 0.7507, 0.998, 0.3458], ["Al", 0.505, 0.7562, 0.3419], ["In", 0.7606, 0.5073, 0.344], ["As", 0.1142, 0.125, 0.3007], ["As", 0.3858, 0.375, 0.3007], ["As", 0.1142, 0.625, 0.3007], ["As", 0.3858, 0.875, 0.3007], ["As", 0.6142, 0.125, 0.3007], ["As", 0.8858, 0.375, 0.3007], ["As", 0.6142, 0.625, 0.3007], ["As", 0.8858, 0.875, 0.3007], ["Al", 0.0, 0.0, 0.2578], ["In", 0.25, 0.25, 0.2578], ["Al", 0.0, 0.5, 0.2578], ["In", 0.25, 0.75, 0.2578], ["Al", 0.5, 0.0, 0.2578], ["In", 0.75, 0.25, 0.2578], ["Al", 0.5, 0.5, 0.2578], ["In", 0.75, 0.75, 0.2578], ["As", 0.1142, 0.375, 0.2148], ["As", 0.3858, 0.125, 0.2148], ["As", 0.1142, 0.875, 0.2148], ["As", 0.3858, 0.625, 0.2148], ["As", 0.6142, 0.375, 0.2148], ["As", 0.8858, 0.125, 0.2148], ["As", 0.6142, 0.875, 0.2148], ["As", 0.8858, 0.625, 0.2148], ["Al", 0.0, 0.25, 0.1718], ["In", 0.25, 0.0, 0.1718], ["Al", 0.0, 0.75, 0.1718], ["In", 0.25, 0.5, 0.1718], ["Al", 0.5, 0.25, 0.1718], ["In", 0.75, 0.0, 0.1718], ["Al", 0.5, 0.75, 0.1718], ["In", 0.75, 0.5, 0.1718], ["As", 0.1142, 0.125, 0.1289], ["As", 0.3858, 0.375, 0.1289], ["As", 0.1142, 0.625, 0.1289], ["As", 0.3858, 0.875, 0.1289], ["As", 0.6142, 0.125, 0.1289], ["As", 0.8858, 0.375, 0.1289], ["As", 0.6142, 0.625, 0.1289], ["As", 0.8858, 0.875, 0.1289], ["Al", 0.0005, 0.0034, 0.0836], ["In", 0.2581, 0.2364, 0.0863], ["Al", 0.0012, 0.5011, 0.0866], ["In", 0.2453, 0.7528, 0.0856], ["Al", 0.5034, 0.9992, 0.0858], ["In", 0.7485, 0.2471, 0.0852], ["Al", 0.4966, 0.5026, 0.0877], ["In", 0.752, 0.7463, 0.0858], ["As", 0.1083, 0.3654, 0.0457], ["As", 0.4124, 0.1371, 0.044], ["As", 0.1231, 0.8863, 0.0396], ["As", 0.3774, 0.6184, 0.0439], ["As", 0.6129, 0.384, 0.0459], ["As", 0.8744, 0.1199, 0.0365], ["As", 0.6155, 0.8634, 0.0402], ["As", 0.8924, 0.6272, 0.0419], ["Al", 0.9705, 0.278, 0.0005], ["In", 0.3082, 0.9824, 0.0065], ["Al", 0.9935, 0.765, 0.9997], ["In", 0.2643, 0.4618, 0.005], ["Al", 0.513, 0.3279, 0.985], ["In", 0.7682, 0.9522, 0.9944], ["Al", 0.4901, 0.7416, 0.9983], ["In", 0.7576, 0.4952, 0.0011], ["Nd", 0.2688, 0.7968, 0.85], ["O", 0.6704, 0.8849, 0.7065], ["O", 0.2358, 0.0202, 0.5223], ["Nd", 0.7437, 0.6733, 0.5754], ["O", 0.797, 0.781, 0.4794], ["O", 0.3969, 0.908, 0.7491], ["O", 0.444, 0.8697, 0.6586], ["Nd", 0.2958, 0.5146, 0.4909], ["Nd", 0.2096, 0.5394, 0.7576], ["O", 0.8691, 0.3706, 0.9784], ["O", 0.0007, 0.012, 0.568], ["Nd", 0.7497, 0.979, 0.4921], ["O", 0.1428, 0.3527, 0.8871], ["Nd", 0.0394, 0.1466, 0.5176], ["O", 0.187, 0.8484, 0.9095], ["Al", 0.3688, 0.1362, 0.8576], ["O", 0.4269, 0.0343, 0.8202], ["Nd", 0.0151, 0.4702, 0.9304], ["Nd", 0.0098, 0.2394, 0.7337], ["O", 0.7434, 0.9645, 0.5651], ["Nd", 0.5525, 0.67, 0.8438], ["Al", 0.5958, 0.539, 0.9367], ["O", 0.7507, 0.5981, 0.8534], ["Nd", 0.5877, 0.7369, 0.6734], ["Nd", 0.0266, 0.5239, 0.5488], ["Nd", 0.4465, 0.8127, 0.5254], ["O", 0.3439, 0.6987, 0.7935], ["Nd", 0.165, 0.164, 0.92], ["O", 0.5763, 0.516, 0.8049], ["O", 0.5751, 0.7881, 0.787], ["O", 0.6222, 0.2784, 0.5604], ["O", 0.7432, 0.5764, 0.9386], ["O", 0.1377, 0.3651, 0.74], ["Al", 0.7935, 0.452, 0.7178], ["O", 0.742, 0.2447, 0.8836], ["O", 0.8987, 0.3691, 0.694], ["Nd", 0.0381, 0.8826, 0.7794], ["O", 0.5499, 0.2785, 0.7923], ["Nd", 0.9878, 0.7624, 0.476], ["O", 0.9457, 0.6305, 0.8946], ["O", 0.4213, 0.1819, 0.6659], ["Al", 0.521, 0.9656, 0.856], ["Nd", 0.4907, 0.2651, 0.6116], ["O", 0.4592, 0.8352, 0.8642], ["O", 0.6333, 0.0636, 0.6379], ["O", 0.6072, 0.107, 0.454], ["O", 0.8714, 0.5335, 0.594], ["Nd", 0.516, 0.2616, 0.5054], ["Nd", 0.4985, 0.0305, 0.6961], ["O", 0.9249, 0.3606, 0.5226], ["Nd", 0.3166, 0.5703, 0.6291], ["O", 0.67, 0.9734, 0.8526], ["Al", 0.4301, 0.1401, 0.9324], ["O", 0.9534, 0.9672, 0.4713], ["Nd", 0.8668, 0.8709, 0.6745], ["O", 0.6924, 0.5389, 0.6923], ["O", 0.7751, 0.7986, 0.8981], ["O", 0.1713, 0.1908, 0.5737], ["Nd", 0.9505, 0.598, 0.8236], ["O", 0.4728, 0.0665, 0.8902], ["O", 0.931, 0.4092, 0.8559], ["Nd", 0.1207, 0.8193, 0.5872], ["Nd", 0.2873, 0.3139, 0.69], ["O", 0.3858, 0.837, 0.9827], ["Nd", 0.3351, 0.4436, 0.9007], ["O", 0.8613, 0.1575, 0.6105], ["Nd", 0.6919, 0.4001, 0.8432], ["O", 0.4661, 0.6734, 0.7234], ["Nd", 0.7565, 0.1879, 0.6731], ["Al", 0.0697, 0.369, 0.8423], ["Al", 0.8578, 0.0583, 0.5717], ["O", 0.6814, 0.3491, 0.6368], ["O", 0.3626, 0.956, 0.4536], ["O", 0.8771, 0.423, 0.445], ["O", 0.5963, 0.5807, 0.453], ["O", 0.2224, 0.0817, 0.8606], ["O", 0.3051, 0.7143, 0.486], ["O", 0.3093, 0.0812, 0.9543], ["O", 0.0377, 0.2515, 0.9566], ["O", 0.8939, 0.0026, 0.8887], ["O", 0.5652, 0.9073, 0.4838], ["Al", 0.1871, 0.1494, 0.8165], ["O", 0.7124, 0.0142, 0.9397], ["Al", 0.4422, 0.7689, 0.7625], ["O", 0.6193, 0.5972, 0.6184], ["O", 0.5126, 0.9112, 0.5833], ["O", 0.4086, 0.1696, 0.5589], ["O", 0.37, 0.3884, 0.7519], ["O", 0.9128, 0.0771, 0.6886], ["O", 0.3334, 0.1985, 0.4755], ["Al", 0.3505, 0.0256, 0.7748], ["O", 0.0647, 0.6953, 0.9626], ["O", 0.5843, 0.6799, 0.5319], ["O", 0.7034, 0.3078, 0.4803], ["Al", 0.6214, 0.48, 0.6507], ["O", 0.2119, 0.5199, 0.6812], ["O", 0.5199, 0.6447, 0.9614], ["O", 0.1379, 0.0947, 0.4527], ["O", 0.4775, 0.4576, 0.6639], ["O", 0.7821, 0.2576, 0.7978], ["O", 0.6618, 0.11, 0.7383], ["O", 0.3874, 0.1463, 0.7474], ["O", 0.8538, 0.5454, 0.753], ["Nd", 0.2589, 0.712, 0.9487], ["O", 0.3171, 0.2327, 0.8181], ["Al", 0.3876, 0.8879, 0.6121], ["O", 0.8997, 0.0078, 0.7928], ["O", 0.3008, 0.3697, 0.6162], ["Nd", 0.7965, 0.3341, 0.577], ["Al", 0.6454, 0.9485, 0.6045], ["Nd", 0.0572, 0.0954, 0.6342], ["Al", 0.2846, 0.0917, 0.5648], ["Nd", 0.8753, 0.1455, 0.8414], ["O", 0.0046, 0.7296, 0.5389], ["O", 0.3964, 0.4155, 0.4412], ["Nd", 0.7336, 0.2167, 0.9449], ["O", 0.9039, 0.857, 0.9746], ["O", 0.3095, 0.6392, 0.886], ["O", 0.2018, 0.5076, 0.9482], ["O", 0.1314, 0.1971, 0.6844], ["O", 0.0556, 0.3781, 0.6022], ["Nd", 0.7153, 0.9237, 0.7709], ["O", 0.8731, 0.8079, 0.7461], ["Al", 0.7964, 0.6527, 0.8987], ["O", 0.129, 0.6199, 0.6061], ["O", 0.6928, 0.3447, 0.7301], ["O", 0.74, 0.5087, 0.5185], ["O", 0.3563, 0.236, 0.899], ["Al", 0.5998, 0.5524, 0.5056], ["O", 0.5382, 0.5052, 0.8908], ["O", 0.0515, 0.6714, 0.7602], ["O", 0.0652, 0.2328, 0.8173], ["O", 0.5379, 0.1972, 0.9606], ["O", 0.8488, 0.1309, 0.5269], ["Al", 0.1895, 0.3381, 0.5838], ["O", 0.6211, 0.4051, 0.9593], ["O", 0.0341, 0.898, 0.6406], ["Al", 0.8145, 0.4031, 0.4899], ["O", 0.4798, 0.4662, 0.5139], ["Al", 0.2717, 0.0629, 0.4748], ["O", 0.2776, 0.9888, 0.6027], ["Al", 0.9221, 0.6677, 0.7336], ["Nd", 0.994, 0.83, 0.9076], ["Nd", 0.014, 0.5128, 0.6515], ["O", 0.0707, 0.565, 0.4713], ["Al", 0.7538, 0.9456, 0.8956], ["O", 0.2062, 0.425, 0.5413], ["Al", 0.6696, 0.2368, 0.7653], ["O", 0.382, 0.3782, 0.9697], ["Nd", 0.5359, 0.492, 0.7422], ["O", 0.7167, 0.8274, 0.6262], ["O", 0.1989, 0.0378, 0.7824], ["Al", 0.4087, 0.2652, 0.7781], ["O", 0.3277, 0.7631, 0.5913], ["O", 0.9256, 0.6736, 0.6828], ["O", 0.1178, 0.4886, 0.8167], ["O", 0.0496, 0.7888, 0.8359]]}, "structure_after_r2scan": {"lattice_angstrom": [[11.771, 0.0, 0.0], [0.0, 11.771, 0.0], [0.0, 0.0, 34.249]], "sites_fractional": [["Al", 0.0249, 0.0172, 0.4319], ["In", 0.299, 0.2716, 0.4217], ["Al", 0.9952, 0.4968, 0.4357], ["In", 0.2952, 0.7886, 0.4332], ["Al", 0.5108, 0.9883, 0.4458], ["In", 0.7154, 0.2317, 0.4287], ["Al", 0.5012, 0.4997, 0.4231], ["In", 0.7072, 0.7118, 0.4331], ["As", 0.1185, 0.374, 0.3919], ["As", 0.4088, 0.1184, 0.3844], ["As", 0.1202, 0.8703, 0.3913], ["As", 0.3889, 0.6399, 0.3852], ["As", 0.6148, 0.3729, 0.3819], ["As", 0.8863, 0.1293, 0.3914], ["As", 0.6077, 0.8708, 0.391], ["As", 0.8889, 0.6347, 0.3912], ["Al", 0.0012, 0.2531, 0.3459], ["In", 0.255, 0.0055, 0.3452], ["Al", 0.0003, 0.7514, 0.345], ["In", 0.2483, 0.5026, 0.3457], ["Al", 0.5, 0.2497, 0.3408], ["In", 0.7504, 0.9974, 0.3469], ["Al", 0.5044, 0.7559, 0.3423], ["In", 0.7587, 0.5053, 0.3451], ["As", 0.1142, 0.125, 0.3007], ["As", 0.3858, 0.375, 0.3007], ["As", 0.1142, 0.625, 0.3007], ["As", 0.3858, 0.875, 0.3007], ["As", 0.6142, 0.125, 0.3007], ["As", 0.8858, 0.375, 0.3007], ["As", 0.6142, 0.625, 0.3007], ["As", 0.8858, 0.875, 0.3007], ["Al", 0.0, 0.0, 0.2578], ["In", 0.25, 0.25, 0.2578], ["Al", 0.0, 0.5, 0.2578], ["In", 0.25, 0.75, 0.2578], ["Al", 0.5, 0.0, 0.2578], ["In", 0.75, 0.25, 0.2578], ["Al", 0.5, 0.5, 0.2578], ["In", 0.75, 0.75, 0.2578], ["As", 0.1142, 0.375, 0.2148], ["As", 0.3858, 0.125, 0.2148], ["As", 0.1142, 0.875, 0.2148], ["As", 0.3858, 0.625, 0.2148], ["As", 0.6142, 0.375, 0.2148], ["As", 0.8858, 0.125, 0.2148], ["As", 0.6142, 0.875, 0.2148], ["As", 0.8858, 0.625, 0.2148], ["Al", 0.0, 0.25, 0.1718], ["In", 0.25, 0.0, 0.1718], ["Al", 0.0, 0.75, 0.1718], ["In", 0.25, 0.5, 0.1718], ["Al", 0.5, 0.25, 0.1718], ["In", 0.75, 0.0, 0.1718], ["Al", 0.5, 0.75, 0.1718], ["In", 0.75, 0.5, 0.1718], ["As", 0.1142, 0.125, 0.1289], ["As", 0.3858, 0.375, 0.1289], ["As", 0.1142, 0.625, 0.1289], ["As", 0.3858, 0.875, 0.1289], ["As", 0.6142, 0.125, 0.1289], ["As", 0.8858, 0.375, 0.1289], ["As", 0.6142, 0.625, 0.1289], ["As", 0.8858, 0.875, 0.1289], ["Al", 1.0, 0.004, 0.0833], ["In", 0.2578, 0.2366, 0.0855], ["Al", 0.001, 0.5007, 0.0854], ["In", 0.2452, 0.7527, 0.0852], ["Al", 0.5037, 0.9983, 0.0847], ["In", 0.7494, 0.2465, 0.0842], ["Al", 0.4981, 0.5007, 0.087], ["In", 0.7508, 0.7469, 0.0844], ["As", 0.1046, 0.361, 0.0443], ["As", 0.4119, 0.1366, 0.0429], ["As", 0.1222, 0.8877, 0.04], ["As", 0.3746, 0.6138, 0.0441], ["As", 0.6137, 0.3827, 0.0442], ["As", 0.8739, 0.1181, 0.0351], ["As", 0.6114, 0.8606, 0.0377], ["As", 0.8927, 0.6276, 0.0405], ["Al", 0.97, 0.2734, 0.9971], ["In", 0.3081, 0.9771, 0.0053], ["Al", 0.9925, 0.7703, 0.9986], ["In", 0.2594, 0.461, 0.0036], ["Al", 0.511, 0.3207, 0.9837], ["In", 0.7648, 0.9529, 0.9913], ["Al", 0.4829, 0.7322, 0.997], ["In", 0.7598, 0.4923, 0.9984], ["Nd", 0.2658, 0.7711, 0.8476], ["O", 0.6688, 0.8832, 0.7055], ["O", 0.2296, 0.0244, 0.5234], ["Nd", 0.7391, 0.672, 0.5767], ["O", 0.7899, 0.7776, 0.4821], ["O", 0.3991, 0.9065, 0.7457], ["O", 0.4417, 0.8709, 0.6587], ["Nd", 0.2907, 0.513, 0.4924], ["Nd", 0.2027, 0.5402, 0.7547], ["O", 0.8674, 0.3651, 0.9747], ["O", 0.9906, 0.011, 0.5685], ["Nd", 0.7466, 0.9755, 0.493], ["O", 0.1551, 0.347, 0.8847], ["Nd", 0.0382, 0.1351, 0.5187], ["O", 0.185, 0.8409, 0.9049], ["Al", 0.366, 0.1284, 0.8557], ["O", 0.4194, 0.0242, 0.8187], ["Nd", 0.0158, 0.4501, 0.924], ["Nd", 0.0043, 0.2403, 0.7284], ["O", 0.7325, 0.971, 0.5636], ["Nd", 0.5726, 0.6721, 0.8409], ["Al", 0.5922, 0.5314, 0.9348], ["O", 0.7559, 0.5855, 0.8524], ["Nd", 0.5833, 0.7397, 0.6726], ["Nd", 0.0201, 0.5247, 0.5508], ["Nd", 0.4476, 0.8084, 0.5269], ["O", 0.3294, 0.6972, 0.787], ["Nd", 0.1752, 0.1638, 0.9187], ["O", 0.5719, 0.5207, 0.802], ["O", 0.5714, 0.7908, 0.7866], ["O", 0.6185, 0.2823, 0.563], ["O", 0.7381, 0.5735, 0.9379], ["O", 0.1357, 0.3626, 0.7386], ["Al", 0.7871, 0.4541, 0.7182], ["O", 0.7435, 0.2471, 0.881], ["O", 0.8934, 0.3735, 0.6936], ["Nd", 0.0284, 0.8804, 0.7814], ["O", 0.542, 0.2779, 0.7912], ["Nd", 0.9789, 0.7604, 0.4792], ["O", 0.9478, 0.6245, 0.895], ["O", 0.4245, 0.1897, 0.6668], ["Al", 0.5128, 0.9511, 0.8535], ["Nd", 0.4817, 0.2789, 0.6128], ["O", 0.4525, 0.8191, 0.8616], ["O", 0.6315, 0.0583, 0.6396], ["O", 0.6092, 0.1016, 0.4571], ["O", 0.8654, 0.5341, 0.5963], ["Nd", 0.5147, 0.2614, 0.5091], ["Nd", 0.4941, 0.0315, 0.6955], ["O", 0.9168, 0.3647, 0.5263], ["Nd", 0.3049, 0.57, 0.6298], ["O", 0.6626, 0.9586, 0.8499], ["Al", 0.4338, 0.1305, 0.9301], ["O", 0.9523, 0.9603, 0.472], ["Nd", 0.8592, 0.8688, 0.6746], ["O", 0.6827, 0.5409, 0.6936], ["O", 0.7735, 0.7903, 0.8957], ["O", 0.161, 0.191, 0.5746], ["Nd", 0.9558, 0.5915, 0.8233], ["O", 0.4684, 0.0532, 0.8881], ["O", 0.9462, 0.4045, 0.8585], ["Nd", 0.1157, 0.8163, 0.5893], ["Nd", 0.2781, 0.3149, 0.6886], ["O", 0.3768, 0.8267, 0.9819], ["Nd", 0.3359, 0.4378, 0.9024], ["O", 0.8529, 0.1637, 0.6087], ["Nd", 0.6793, 0.3964, 0.8401], ["O", 0.4702, 0.6707, 0.7222], ["Nd", 0.7457, 0.1867, 0.6718], ["Al", 0.0799, 0.3634, 0.8398], ["Al", 0.8481, 0.0638, 0.5699], ["O", 0.6737, 0.3519, 0.6382], ["O", 0.3593, 0.9549, 0.4552], ["O", 0.874, 0.4273, 0.4484], ["O", 0.592, 0.5791, 0.455], ["O", 0.217, 0.0807, 0.8603], ["O", 0.3107, 0.7088, 0.4881], ["O", 0.3121, 0.0764, 0.9535], ["O", 0.0367, 0.2483, 0.9527], ["O", 0.8937, 0.9943, 0.8828], ["O", 0.5615, 0.9024, 0.485], ["Al", 0.1823, 0.1407, 0.815], ["O", 0.7172, 0.0148, 0.9359], ["Al", 0.4398, 0.767, 0.7605], ["O", 0.6163, 0.6021, 0.6201], ["O", 0.5066, 0.908, 0.5836], ["O", 0.4011, 0.1752, 0.5617], ["O", 0.3652, 0.3858, 0.749], ["O", 0.9033, 0.0778, 0.6859], ["O", 0.3371, 0.1964, 0.4764], ["Al", 0.3451, 0.0176, 0.7729], ["O", 0.0681, 0.7071, 0.9619], ["O", 0.579, 0.6758, 0.5343], ["O", 0.6943, 0.3123, 0.4813], ["Al", 0.6151, 0.4838, 0.6512], ["O", 0.2023, 0.5225, 0.6824], ["O", 0.5124, 0.6337, 0.9604], ["O", 0.1341, 0.0936, 0.4548], ["O", 0.469, 0.4612, 0.6613], ["O", 0.7725, 0.258, 0.7975], ["O", 0.656, 0.1096, 0.7363], ["O", 0.3803, 0.1404, 0.7461], ["O", 0.8485, 0.546, 0.7541], ["Nd", 0.2532, 0.7083, 0.945], ["O", 0.3116, 0.2249, 0.816], ["Al", 0.3816, 0.8856, 0.6126], ["O", 0.8909, 0.0103, 0.7915], ["O", 0.2925, 0.3712, 0.6168], ["Nd", 0.7924, 0.3416, 0.5802], ["Al", 0.6403, 0.9479, 0.6042], ["Nd", 0.0403, 0.0912, 0.6335], ["Al", 0.2784, 0.0939, 0.5666], ["Nd", 0.8757, 0.1488, 0.8392], ["O", 0.9966, 0.7284, 0.542], ["O", 0.3872, 0.4201, 0.4418], ["Nd", 0.7295, 0.2171, 0.9421], ["O", 0.9025, 0.86, 0.9727], ["O", 0.299, 0.6231, 0.8852], ["O", 0.1971, 0.5039, 0.9475], ["O", 0.1259, 0.1971, 0.6807], ["O", 0.0486, 0.3837, 0.6033], ["Nd", 0.7128, 0.9263, 0.7686], ["O", 0.8695, 0.8106, 0.7461], ["Al", 0.7995, 0.6443, 0.898], ["O", 0.1196, 0.6225, 0.6075], ["O", 0.6855, 0.3457, 0.7295], ["O", 0.7338, 0.5086, 0.5217], ["O", 0.363, 0.2302, 0.8972], ["Al", 0.5938, 0.5492, 0.5076], ["O", 0.5377, 0.4997, 0.8881], ["O", 0.0457, 0.6706, 0.7605], ["O", 0.061, 0.2265, 0.816], ["O", 0.5385, 0.19, 0.9592], ["O", 0.846, 0.1272, 0.5236], ["Al", 0.18, 0.339, 0.5845], ["O", 0.6181, 0.3969, 0.9571], ["O", 0.026, 0.8968, 0.6406], ["Al", 0.8083, 0.4033, 0.4927], ["O", 0.474, 0.4614, 0.5149], ["Al", 0.2698, 0.0636, 0.476], ["O", 0.2702, 0.9848, 0.6025], ["Al", 0.9158, 0.6687, 0.7343], ["Nd", 0.994, 0.823, 0.9051], ["Nd", 0.0067, 0.5172, 0.6518], ["O", 0.068, 0.5682, 0.4734], ["Al", 0.7545, 0.9396, 0.8917], ["O", 0.1982, 0.4299, 0.5428], ["Al", 0.6624, 0.2364, 0.764], ["O", 0.3802, 0.3748, 0.9692], ["Nd", 0.5285, 0.49, 0.7399], ["O", 0.7183, 0.8278, 0.6247], ["O", 0.1929, 0.024, 0.7824], ["Al", 0.4008, 0.2619, 0.7757], ["O", 0.3203, 0.7588, 0.5936], ["O", 0.9169, 0.6737, 0.6834], ["O", 0.1198, 0.4855, 0.8142], ["O", 0.0432, 0.7777, 0.8359]]}, "definitions": "The barrier for holes is the channel's valence edge less the insulator's, and that for electrons is the insulator's conduction edge less the channel's. By our own rule, the glass's valence edge passes over one filled level for every 20 anions, which in oxides usually puts it 0.2 to 0.7 eV under the highest, and with nitrogen can put it further. Its conduction edge passes over up to as many empty levels that are spread over fewer than ten atoms.", "run_times": ["r²SCAN and HSE06 on the channel's crystal in our DFT code (8 atoms): 322 s on 16 vCPUs (Intel Xeon).", "melt, quench and vibrations of the glass with PET-MAD, 6 runs (100 atoms): 2,372 to 2,527 s each on 4 vCPUs (AMD EPYC).", "r²SCAN relaxation of the glass in our DFT code, 6 runs (100 atoms): 138 to 593 s each on 16 vCPUs (AMD EPYC, Intel Xeon).", "levels of the glass in our DFT code, once with HSE06 and twice with dielectric-dependent PBE0, 6 runs (100 atoms): 225 to 535 s each on 16 vCPUs (AMD EPYC, Intel Xeon).", "melt and quench of the insulator on the channel with PET-MAD, 10 runs (245 atoms): 503 to 3,992 s each on 16 vCPUs (AMD EPYC, Intel Xeon).", "r²SCAN relaxation of the stack in our DFT code, 10 runs (245 atoms): 330 to 932 s each on 16 vCPUs (Intel Xeon)."]}